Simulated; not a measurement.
{"formula": "Li2MnSn3O8", "space_group": "R-3m", "property": "band gap", "method": {"name": "HSE06, without phonons or spin–orbit coupling, but for the values that name the coupling", "program": "dft", "known_error": "In our tests on eight chalcogenides of divalent manganese, HSE06 missed the measured gap by 0.3 eV on average, and was about 1 eV too narrow in the one oxide."}, "notes": ["Whether the gap is direct is judged in the zone of the magnetic cell, which is twice as large as the crystal's primitive cell and folds its bands.", "That is with the moments along c, and is only an estimate, since a magnet's band edges may be other states in the two methods.", "The remaining notes are on the crystal's structure and ground state.", "r²SCAN+U can choose the wrong magnetic order, or give one to a crystal that really has none."], "values": {"band_gap_eV": 2.18, "gap_type": "indirect, but nearly direct", "least_direct_gap_eV": 2.2, "band_gap_with_spin_orbit_eV": 2.18, "sizes_of_the_largest_moments_within_atomic_spheres_μB": {"Mn": 4.28}}, "structure": {"cell": {"a": 6.242, "c": 15.41}, "sites": [["Li", "6c", 0, 0, 0.3853], ["Mn", "3a", 0, 0, 0], ["Sn", "9d", 0.5, 0, 0.5], ["O", "6c", 0, 0, 0.24], ["O", "18h", 0.1533, 0.8467, 0.0935]], "relaxed_in": "r²SCAN+U (U = 1.7 eV on Mn)", "starting_structure": "a calculated one, made by putting other elements into a structure from the Materials Project or the Crystallography Open Database and relaxing it with the learned potential PET-OMat"}, "ground_state": {"method": "r²SCAN+U", "program": "dft", "energy_above_hull_meV_per_atom": 28, "band_gap_eV": 1.23, "band_gap_with_spin_orbit_eV": 1.23, "magnetic_order": "antiferromagnetic"}, "notes_on_the_results": {"notes": ["Spin–orbit coupling doesn't change the gap in r²SCAN+U on this structure, and so is taken not to change HSE06's."]}, "run_times": {"this_property": ["HSE06 single point with band energies (28 atoms, 25 k-points, bands at 3 k-points, spin-polarised): 52 s on 16 vCPUs (AMD EPYC)."]}}